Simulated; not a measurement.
{"formula": "C14H14MnN4O4", "space_group": "Iba2", "property": "magnetocrystalline anisotropy and orbital moments", "method": {"name": "r²SCAN with spin–orbit coupling, by second variation with a local stand-in for r²SCAN's exchange–correlation kernel in the spins' response", "program": "dft", "known_error": "On insulators with first-row d³ or high-spin d⁵ ions in our tests, it missed the measured anisotropy by up to 0.35 meV per magnetic atom."}, "notes": ["These values belong to the calculated collinear order, which may well not be the real one, and another order would have others.", "The finest k-mesh has 192 points, with 360 empty bands and a smearing of 0.05 eV.", "The anisotropy is for 0 K, and includes the dipolar energy.", "The remaining notes are on the crystal's structure and ground state.", "Without a U, the gap in r²SCAN+rVV10 of a compound with moments on an open d shell can be several times too narrow.", "r²SCAN+rVV10 can choose the wrong magnetic order, or give one to a crystal that really has none."], "caution": "Some of these results are doubtful; see the notes after them.", "values": {"anisotropy_constant_MJ_per_m3": 0.023, "anisotropy_energy_meV_per_magnetic_atom": 0.049, "easy_axis": "b", "hard_axis": "c", "direction_is_clear_of_the_known_error": false}, "structure": {"cell": {"a": 11.897, "b": 17.452, "c": 6.619}, "sites": [["Mn", "4a", 0, 0, -0.0039], ["C", "8c", 0.0407, 0.2778, 0.0338], ["C", "8c", 0.0566, 0.356, 0.032], ["C", "8c", 0.0961, 0.1465, 0.1162], ["C", "8c", 0.1214, 0.2285, 0.1164], ["C", "8c", 0.1543, 0.3883, 0.1158], ["C", "8c", 0.2206, 0.2601, 0.1937], ["C", "8c", 0.2371, 0.3386, 0.1936], ["O", "8c", 0.0199, 0.1196, 0.0045], ["O", "8c", 0.119, 0.0244, 0.2509], ["N", "8c", 0.1552, 0.0991, 0.2339], ["N", "8c", 0.1675, 0.4663, 0.1271], ["H", "8c", 0.0357, 0.2534, 0.4726], ["H", "8c", -0.0073, 0.3932, 0.9683], ["H", "8c", 0.1294, 0.503, 0.5173], ["H", "8c", 0.1974, 0.1194, 0.3558], ["H", "8c", 0.1848, 0.1375, 0.7507], ["H", "8c", 0.2127, 0.2765, 0.7501], ["H", "8c", 0.2461, 0.4853, 0.1645]], "relaxed_in": "r²SCAN+rVV10", "starting_structure": "a measured one from the Crystallography Open Database"}, "ground_state": {"method": "r²SCAN+rVV10", "program": "dft", "energy_above_hull_meV_per_atom": 244, "magnetic_order": "antiferromagnetic"}, "notes_on_the_results": {"notes": ["In the calculated order, spins are opposed in all of the Mn–Mn pairs at 3.31 Å. The real crystal's pattern can be another.", "Spin–orbit coupling is added to the collinear state by second variation. In r²SCAN the spin moments within atomic spheres are Mn ±4.13 μB. Without spin–orbit coupling, and on a rough k-mesh, the gap is about 2.1 eV.", "The easiest direction comes out as b. Spins along a cost 0.049 meV per magnetic atom more, and along c, the hardest, 0.124. The barrier between the first two is K = 0.0229 MJ/m³. K is less than semilocal functionals usually miss by in an insulator, so which direction is easier isn't settled.", "In meV per magnetic atom, the energy along a less that along b is made of +0.046 from spin–orbit coupling in second variation and +0.003 from the dipolar fields of every atom's moment, an anion's too (without a sample's shape). Half the change in each element's spin–orbit energy is Mn +0.039, C +0.000, O +0.008, N +0.000, H +0.000. That splits what two elements cause together equally between them, and would add up to the first part if second order were exact.", "Orbital moments within atomic spheres are all under 0.002 μB.", "The remaining notes are on the crystal's structure and ground state.", "Its volume ends 6% smaller than in the measured structure from which it began. The calculation leaves out thermal and zero-point expansion."]}, "run_times": {"this_property": ["r²SCAN single point with force-theorem magnetic anisotropy, 2 runs (74 atoms, 24 k-points, spin-polarised): 3.1 min and 20 min (192-point k-mesh for the non-self-consistent bands) on 16 vCPUs.", "pymatgen, Ewald sums of magnetic dipoles: 1 s on 4 vCPUs (AMD EPYC).", "Together these used 6.1 vCPU-hours."]}}